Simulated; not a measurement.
{"formula": "Hg3GeSe2F6", "space_group": "P-3m1", "property": "relaxed structure and formation energy", "method": {"name": "r²SCAN+rVV10", "program": "dft", "known_error": "On layered crystals in our tests, it missed measured formation enthalpies by 0.08 eV per atom and volumes by 1.9% on average; but in 131 F-rich crystals, r²SCAN+rVV10, mostly without a U, made every volume smaller than the measured one, by 6% on average. Its competing phases and elements may have used any of our builds. Put on one zero, their energies agreed within 0.13 meV per atom in nine of ten, but about one magnetic run in fifty ended in another state."}, "notes": ["A learned potential took the relaxation's first steps, and DFT finished it. No distortion of lower symmetry was looked for, except any that an order of spins or orbitals brings, so the crystal may be unstable against one.", "The values with spin–orbit coupling rest on a further run, with no atom moved. All the others leave it out.", "The hull is built from a list of measured and predicted phases of these elements, in the same method. Most of those were relaxed by a learned potential and then loosely by DFT, which in a few left the potential's cell as it was.", "The gap of a halide in r²SCAN+rVV10 is typically 25 to 35% too narrow, by our tests."], "structure": {"cell": {"a": 7.517, "c": 4.511}, "sites": [["Hg", "3e", 0.5, 0, 0], ["Ge", "1b", 0, 0, 0.5], ["Se", "2d", "1/3", "2/3", 0.2661], ["F", "6i", 0.1143, 0.8857, 0.2744]], "relaxed_in": "r²SCAN+rVV10", "before_relaxation": {"source": "a calculated one, made by putting other elements into a structure from the Materials Project or the Crystallography Open Database and relaxing it with the learned potential PET-OMat", "space_group": "P-3m1", "cell": {"a": 7.654, "c": 5.046}, "sites": [["Hg", "3e", 0.5, 0, 0], ["Ge", "1b", 0, 0, 0.5], ["Se", "2d", "1/3", "2/3", 0.2351], ["F", "6i", 0.1144, 0.8856, 0.2925]]}}, "values": {"formation_energy_eV_per_atom": -1.686, "energy_above_hull_meV_per_atom": 59, "cohesive_energy_eV_per_atom": 3.1, "band_gap_eV": 3.08, "gap_is_direct": false, "least_direct_gap_eV": 3.41, "density_g_per_cm3": 7.12, "volume_Å3_per_atom": 18.4, "magnetic_order": "none", "formation_energy_with_spin_orbit_eV_per_atom": -1.684, "band_gap_with_spin_orbit_eV": 3.1, "least_direct_gap_with_spin_orbit_eV": 3.43, "dimensions_of_bonding": 2, "is_polar": false, "nearest_neighbours_Å": {"Ge–F": 1.8, "Hg–Se": 2.48}, "neighbours": {"Hg": "2 Se at 2.48 Å (180° apart)", "Ge": "6 F at 1.80 Å [GeF₆ octahedron]", "Se": "3 Hg at 2.48 Å", "F": "1 Ge at 1.80 Å"}, "shortest_distances_of_other_pairs_Å": {"Hg–Hg": 3.76}, "lowest_mixture_of_other_formulas": [{"formula": "Hg2GeF6", "space_group": "P-1", "share_of_atoms": 0.75, "formation_energy_eV_per_atom": -2.133, "structure_is_by_analogy": true}, {"formula": "HgSe", "space_group": "P3_221", "share_of_atoms": 0.167, "formation_energy_eV_per_atom": -0.254, "structure_is_from": "the Materials Project"}, {"formula": "Se", "share_of_atoms": 0.083}], "energy_above_that_mixture_meV_per_atom": -43}, "notes_on_the_results": {"notes": ["The strongest bonds, judged by their lengths, form layers and separate GeF₆ groups, and the shortest contact between those is Se–F at 2.85 Å.", "The formation energy is relative to solid Hg, diamond Ge, trigonal Se and F₂ molecules.", "The crystal lies 59 meV per atom above another structure of this formula, one from Alexandria in space group C2/m. That structure has a formation energy of −1.744 eV per atom and 17.5 Å³ per atom, and is listed with 12 atoms in its primitive cell. On its own mesh of k-points, that structure's gap is 2.9 eV in r²SCAN+rVV10.", "The HgSe in the mixture lies 24 meV per atom below its usual form, which is in space group F-43m (COD 9000047).", "No moments survive from a start with parallel spins.", "The band gap is indirect, from a point near k = (0.44, 0.11, 0) to Γ. The least direct gap lies at Γ. Here k is in the reciprocal axes of the conventional cell."]}, "run_times": {"relaxation_and_ground_state": ["The learned potential PET-MAD, first guess at the structure, which DFT may not use (12 atoms): 13 s on 4 vCPUs (AMD EPYC).", "r²SCAN+rVV10 single point, 2 runs (12 atoms, 36 k-points): 10 s and 17 s (spin-polarised) on 4 vCPUs (Intel Xeon).", "r²SCAN+rVV10 relaxation (12 atoms, 36 k-points, 7 steps): 23 s on 4 vCPUs (Intel Xeon).", "r²SCAN+rVV10 relaxation (12 atoms, 200 k-points, 2 steps): 8 s on 16 vCPUs (Intel Xeon).", "r²SCAN+rVV10 single point with band energies (12 atoms, 36 k-points, bands at 55 k-points): 13 s on 16 vCPUs (Intel Xeon).", "r²SCAN+rVV10 single point with band energies (12 atoms, 36 k-points, bands at 26 k-points): 16 s on 4 vCPUs (Intel Xeon).", "r²SCAN+rVV10+SOC single point with band energies (12 atoms, 36 k-points, bands at 11 k-points): 22 s on 16 vCPUs (Intel Xeon).", "Together these used 17 vCPU-minutes."]}}